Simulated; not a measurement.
{"material": "amorphous Hf₅₃Sr₃₀Sc₁₇ oxide", "family": "amorphous high-κ oxides", "design": {"base": "Hf", "second": "Sr", "second_percent": 30, "third": "Sc", "third_percent": 17, "fourth": null, "fourth_percent": 0, "nitrogen": 0}, "nominal_atomic_percent": {"Hf": 20.27, "O": 61.76, "Sc": 6.5, "Sr": 11.47}, "method": "One cell of this glass, which learned potentials quenched from the melt and DFT then relaxed. One cell's values scatter about the glass's. Springs kept the hot anions from pairing. So fast a quench leaves more disorder than a real glass has, and the composition may really crystallise or unmix. VASP then calculated the cells in r²SCAN+rVV10 at one k-point, without spin. A cell counts as relaxed if no force is over 0.15 eV/Å. A learned potential proposes how the ions follow a strain or a field, and directions in which it slides are pinned. That can leave one cell's modulus a fifth too high. The moduli are Voigt's averages, an upper bound. Neighbours are counted within 1.32 times the cation's usual distance to its three nearest anions, and their means are over the cations. The mean bond length averages each kind of bond's median. The formation energy is from the elements' crystals and molecules, whose runs had their own cutoff and k-meshes, with no correction. The electrons' responses are plain r²SCAN's. The spectrum is of independent electrons on a finer mesh, with the empty bands raised by HSE06's shift. Tauc's line is fitted where α is 30,000 to 200,000 per cm, and no gap is given where it ends well below the cells' lowest transitions. The index is at 633 nm, from ε∞ in a finite field, with that spectrum's dispersion.", "check_against_measurements": {"summary": "Against measurements on dense films and bulk glasses of oxides and oxynitrides, this method's mean error, and its root-mean-square error in a change, were: density 1% low and 5% (45 cases); Young's modulus 18% low and 21% (29 cases); index 1% high and 3% (34 cases); dielectric constant κ 3% low and 37% (76 cases); Tauc gap 13% low and 23% (31 cases, and 1 with no value). Over amorphous materials of all sorts, they were 1% high and 2% for 50 bond lengths, and 1% high and 13% for 53 coordination numbers. No formation energy or thermal conductivity was compared.", "properties": {"density": {"bar": "met", "least_change_taken_as_resolved": "12%"}, "Young's modulus": {"bar": "missed, with an error in a change of 21% (23% among films), against a bar of 11% and 64% for predicting no change", "least_change_taken_as_resolved": "26%"}, "refractive index": {"bar": "missed, with an error in a change of 4.1% among films, against a bar of 3.5% and 19% for predicting no change", "least_change_taken_as_resolved": "7%"}, "dielectric constant κ": {"bar": "missed, with an error in a change of 37% (45% among films), against a bar of 15% and 90% for predicting no change", "least_change_taken_as_resolved": "57%"}, "Tauc gap": {"bar": "missed, with an error in a change of 23%, against a bar of 9% and 39% for predicting no change", "least_change_taken_as_resolved": "26%"}, "mean bond length": {"bar": "missed, with an error in a change of 2.7% among films, against a bar of 2% and 22% for predicting no change", "least_change_taken_as_resolved": "4%"}, "mean coordination number": {"bar": "missed, with an error in a change of 13% (15% among films), against a bar of 10% and 69% for predicting no change", "least_change_taken_as_resolved": "17%"}}}, "atoms_in_the_cell": {"Hf": 21, "O": 63, "Sc": 6, "Sr": 12}, "density_g_per_cm3": 7.056, "youngs_modulus_gpa": 111.205, "mean_coordination": 6.154, "mean_bond_length_angstrom": 2.249, "formation_energy_ev_per_atom": -3.644, "static_dielectric_constant": 16.276, "refractive_index": 1.975, "tauc_gap_ev": 5.478, "bulk_modulus_gpa": 101.073, "shear_modulus_gpa": 42.231, "electronic_dielectric_constant": 3.792, "hse06_gap_between_levels_at_gamma_ev": 5.074, "failures": [], "structure_from_the_learned_potential": {"cubic_cell_side_angstrom": 11.274, "positions_angstrom": {"Hf": [[1.942, 1.192, 3.315], [10.445, 6.321, 10.97], [3.954, 2.675, 8.662], [2.774, 0.01, 6.715], [4.193, 7.943, 6.725], [8.329, 1.667, 5.786], [3.411, 4.068, 3.262], [4.389, 4.805, 6.273], [7.475, 8.621, 11.049], [2.02, 11.2, 9.844], [1.314, 6.132, 4.937], [9.587, 6.483, 5.777], [2.278, 5.81, 9.226], [5.396, 5.164, 11.252], [5.884, 10.905, 8.056], [10.019, 1.605, 3.174], [7.061, 3.069, 8.735], [7.897, 10.118, 2.367], [10.48, 4.131, 7.923], [9.342, 7.174, 2.639], [5.203, 0.855, 4.189]], "O": [[1.148, 10.907, 7.971], [7.662, 7.937, 1.779], [2.979, 7.533, 8.369], [1.495, 0.714, 5.258], [0.109, 7.474, 5.98], [8.108, 6.532, 4.256], [10.633, 6.014, 3.839], [9.297, 9.129, 3.449], [4.338, 5.153, 1.803], [0.945, 4.291, 8.939], [9.155, 2.962, 4.417], [8.599, 2.743, 7.507], [3.902, 8.529, 2.085], [10.806, 7.669, 1.266], [11.074, 2.33, 7.299], [5.752, 1.48, 9.079], [4.913, 8.238, 4.823], [8.424, 0.761, 2.287], [0.585, 6.859, 9.701], [1.725, 9.382, 10.501], [3.533, 11.19, 0.206], [6.294, 10.477, 3.592], [6.035, 7.146, 10.813], [0.12, 4.819, 6.207], [9.812, 4.582, 9.997], [0.29, 0.195, 2.696], [3.463, 6.073, 10.742], [8.971, 5.352, 7.263], [1.59, 7.892, 3.763], [3.668, 2.181, 4.097], [9.302, 5.494, 1.436], [5.171, 1.202, 1.965], [0.219, 0.566, 10.452], [4.709, 3.377, 10.581], [2.573, 4.201, 5.27], [7.566, 0.141, 7.028], [6.244, 9.882, 0.996], [6.753, 10.029, 9.675], [5.051, 4.739, 4.345], [3.78, 10.863, 8.551], [6.936, 4.731, 9.762], [6.832, 4.292, 1.147], [5.445, 6.331, 6.92], [2.68, 9.352, 6.057], [0.575, 5.113, 0.697], [8.75, 10.096, 0.475], [5.543, 3.391, 7.33], [5.74, 8.966, 7.511], [0.566, 2.711, 3.784], [2.493, 2.596, 1.804], [3.473, 4.566, 8.163], [2.788, 2.035, 7.173], [8.854, 8.043, 6.676], [8.29, 2.272, 10.19], [3.046, 6.491, 5.872], [6.664, 2.021, 4.766], [1.77, 5.217, 3.103], [3.34, 10.906, 3.441], [4.793, 0.123, 6.081], [10.051, 2.942, 1.572], [9.579, 0.406, 4.913], [8.937, 7.533, 10.221], [2.671, 1.932, 10.065]], "Sc": [[8.55, 3.895, 0.198], [3.873, 1.937, 0.531], [11.128, 4.52, 2.452], [3.225, 8.924, 4.008], [4.531, 10.429, 1.758], [1.189, 2.801, 5.927]], "Sr": [[11.232, 9.782, 4.794], [7.298, 4.118, 3.523], [2.075, 6.953, 1.423], [9.938, 0.673, 8.621], [5.683, 6.972, 2.94], [7.378, 6.801, 8.351], [0.597, 2.93, 10.959], [11.119, 10.013, 0.758], [7.216, 9.176, 5.51], [6.957, 0.747, 0.066], [0.751, 8.533, 8.067], [4.107, 8.626, 10.285]]}}, "structure_relaxed_by_dft": {"cubic_cell_side_angstrom": 11.267, "positions_angstrom": {"Hf": [[1.941, 1.191, 3.314], [10.426, 6.323, 10.964], [3.954, 2.683, 8.653], [2.765, 0.004, 6.724], [4.185, 7.94, 6.714], [8.335, 1.671, 5.782], [3.401, 4.059, 3.256], [4.374, 4.802, 6.261], [7.475, 8.622, 11.039], [2.03, 11.182, 9.857], [1.309, 6.12, 4.934], [9.577, 6.476, 5.769], [2.284, 5.821, 9.215], [5.399, 5.159, 11.237], [5.866, 10.902, 8.052], [10.018, 1.596, 3.172], [7.06, 3.073, 8.721], [7.894, 10.106, 2.367], [10.463, 4.131, 7.915], [9.337, 7.163, 2.637], [5.19, 0.852, 4.196]], "O": [[1.146, 10.892, 7.982], [7.667, 7.94, 1.769], [2.964, 7.542, 8.356], [1.498, 0.714, 5.257], [0.112, 7.461, 5.981], [8.09, 6.52, 4.246], [10.623, 6.004, 3.836], [9.308, 9.115, 3.441], [4.345, 5.124, 1.793], [0.943, 4.305, 8.92], [9.156, 2.963, 4.414], [8.592, 2.778, 7.48], [3.9, 8.522, 2.073], [10.8, 7.659, 1.27], [11.064, 2.315, 7.316], [5.741, 1.484, 9.066], [4.916, 8.236, 4.815], [8.419, 0.763, 2.286], [0.593, 6.858, 9.715], [1.736, 9.361, 10.529], [3.552, 11.186, 0.196], [6.288, 10.477, 3.587], [6.045, 7.135, 10.815], [0.106, 4.816, 6.2], [9.809, 4.581, 9.989], [0.289, 0.193, 2.702], [3.481, 6.079, 10.726], [8.961, 5.372, 7.277], [1.582, 7.884, 3.755], [3.662, 2.178, 4.101], [9.292, 5.492, 1.418], [5.161, 1.211, 1.969], [0.228, 0.558, 10.471], [4.696, 3.383, 10.561], [2.56, 4.196, 5.262], [7.559, 0.153, 7.036], [6.245, 9.873, 1.005], [6.712, 10.02, 9.682], [5.044, 4.732, 4.339], [3.773, 10.846, 8.553], [6.924, 4.733, 9.748], [6.834, 4.273, 1.135], [5.43, 6.328, 6.92], [2.675, 9.348, 6.038], [0.573, 5.108, 0.698], [8.745, 10.099, 0.468], [5.539, 3.398, 7.325], [5.739, 8.958, 7.505], [0.567, 2.708, 3.78], [2.494, 2.588, 1.806], [3.462, 4.566, 8.15], [2.788, 2.033, 7.162], [8.859, 8.05, 6.666], [8.29, 2.262, 10.168], [3.043, 6.49, 5.856], [6.661, 2.009, 4.77], [1.771, 5.221, 3.095], [3.341, 10.898, 3.437], [4.791, 0.115, 6.09], [10.045, 2.937, 1.566], [9.581, 0.402, 4.909], [8.947, 7.548, 10.195], [2.669, 1.922, 10.051]], "Sc": [[8.563, 3.875, 0.204], [3.876, 1.942, 0.523], [11.128, 4.51, 2.451], [3.219, 8.911, 3.999], [4.536, 10.425, 1.762], [1.192, 2.786, 5.936]], "Sr": [[11.238, 9.767, 4.794], [7.275, 4.094, 3.514], [2.062, 6.96, 1.406], [9.938, 0.66, 8.647], [5.684, 6.972, 2.928], [7.353, 6.809, 8.342], [0.606, 2.933, 10.938], [11.113, 10.002, 0.78], [7.206, 9.186, 5.514], [6.955, 0.748, 0.067], [0.719, 8.521, 8.074], [4.123, 8.626, 10.283]]}}, "run_times": ["melt and quench on the learned potential PET-MAD-S 1.6 (with VASP's single points, to correct its pressure), 6 runs (97 to 102 atoms): 6,311 to 14,009 s each on 4 vCPUs (AMD EPYC).", "r²SCAN+rVV10 relaxation in VASP, 6 runs (97 to 102 atoms): 407 to 1,827 s each on 16 vCPUs (AMD EPYC).", "r²SCAN response to a field in VASP, 4 runs (97 to 102 atoms): 1,240 to 2,580 s each on 16 vCPUs (AMD EPYC, Intel Xeon).", "r²SCAN+rVV10 force constants in VASP, 4 runs (97 to 102 atoms): 781 to 2,306 s each on 16 vCPUs (AMD EPYC, Intel Xeon).", "r²SCAN+rVV10 elastic constants in VASP, 6 runs (97 to 102 atoms): 1,063 to 1,989 s each on 16 vCPUs (AMD EPYC, Intel Xeon).", "HSE06 levels in VASP, 4 runs (97 to 102 atoms): 262 to 451 s each on 16 vCPUs (AMD EPYC, Intel Xeon).", "r²SCAN optical spectrum in VASP, 4 runs (97 to 102 atoms): 1,198 to 1,616 s each on 16 vCPUs (AMD EPYC)."]}